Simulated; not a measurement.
{"formula": "SrCaMgAl", "space_group": "F-43m", "property": "orbital make-up of the electronic states", "method": {"name": "r²SCAN, with Löwdin's projections of the states", "program": "our DFT code", "known_error": "In our tests on 61 crystals, our DFT code and VASP agreed within 0.05 eV on a centre and 1 point on a share nine times in ten, but another choice of orbitals often changes a share by 10 to 60% of itself, and typically moves a centre by 0.1 eV, or by 0.3 for an early metal's d and 0.7 for a metal's p."}, "notes": ["Our DFT code projects the states on free atoms' orbitals, made orthogonal by Löwdin's method, and our own script averages over energy, so counts and shares are approximate.", "A shell's centre is the mean energy of the middle 80% of its filled states, over all its element's atoms, and its marks are the means around their 10% and 90% points. Its count includes its share of the bonds, so a formally empty shell has one too.", "Energies are from the Fermi level, and states are counted down to −17 eV. A shell may have gaps between its marks, so its centre is a mean and needn't be a level. Weight in a distant band can pull a mark far out, and the centre too.", "Densities of states are of both spins, and are converged to about 5%, except beside narrow peaks and in dips. Those at the Fermi level are averaged over about 0.1 eV, so beside a steep edge they take in its tail.", "The rest of the states lies in shells that aren't named, such as most elements' outer s, or in no orbital, as between the atoms. Most metals' empty p shells aren't projected on, so their neighbours' counts and shares take in part of that weight.", "The empty d shells of Sr and Ca are projected on for the shares, and not for the counts.", "The d shells of Sr and Ca are wide enough to take in part of the neighbours' states, so their weight at the Fermi level can be too high."], "structure": {"cell": {"a": 7.868}, "sites": [["Sr", "4a", 0, 0, 0], ["Ca", "4b", 0.5, 0.5, 0.5], ["Mg", "4c", 0.25, 0.25, 0.25], ["Al", "4d", 0.75, 0.75, 0.75]], "relaxed_in": "r²SCAN", "starting_structure": "a calculated one from the Alexandria database"}, "values": {"filled_shells": {"Al 3p": {"electrons_per_atom": 3.5, "centre_eV": -1.08, "lower_mark_eV": -2.8, "upper_mark_eV": -0.3}}, "states_at_the_fermi_level_per_eV_per_atom": 0.56, "mean_states_per_eV_per_atom_in_ranges_from_the_fermi_level": {"−1.5 to 0 eV": 0.7, "−0.3 to 0 eV": 0.5, "0 to 0.3 eV": 0.55, "0 to 1.5 eV": 0.53}, "shares_at_the_fermi_level_percent": {"Al 3p": 35, "Sr 4d": 26, "Ca 3d": 21, "the rest": 18}, "states_at_the_fermi_level_per_eV_per_atom_of_its_element": {"Sr 4d": 0.58, "Ca 3d": 0.48, "Al 3p": 0.78}}, "ground_state": {"method": "r²SCAN", "program": "our DFT code", "energy_above_hull_meV_per_atom": 68, "magnetic_order": "none"}, "notes_on_the_results": {"notes": ["Within 1.5 eV of the Fermi level the density of states, per eV and atom and averaged over about 0.1 eV, is highest (1.13) at −0.80 eV. It stays above half of that from −1.08 to −0.23 eV. Within 1.5 eV of the Fermi level it is lowest (0.22) at +0.40 eV."]}, "run_times": {"this_property": ["Our DFT code, r²SCAN single point with density of states, 2 runs (4 atoms, 8×8×8 k-mesh, 15×15×15 k-mesh for the density of states): 15 s each on 4 vCPUs (AMD EPYC).", "Of these, the runs added for the analysis of the shells (methods run: r²SCAN) used 60 vCPU-seconds.", "Of these, the runs added for the analysis of the Fermi level (methods run: r²SCAN) used 60 vCPU-seconds.", "A calculation may also rest on runs that weren't added for it."]}}